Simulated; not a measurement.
{"formula": "La2MnPd3P4", "space_group": "P-4m2", "property": "electric field gradients and quadrupole couplings", "method": {"name": "r²SCAN", "program": "dft", "known_error": "In our tests on 74 crystals, none a known magnet or with a U, 83 quadrupole couplings lay typically 10% from the measured ones, but small ones can be far off, and in four salts with nearly degenerate d orbitals Fe's Mössbauer splittings were mostly 1.6 to 3 times too large."}, "notes": ["The gradients are for atoms at rest. Vzz is the tensor's principal value of largest size. A coupling is the size of eQVzz/h, for the isotope's tabulated quadrupole moment Q (Stone, IAEA, INDC(NDS)-0833, 2021). A site's number counts its element's sites in the structure's order.", "The gradients are those of the magnetic state, whose order, uneven filling of the orbitals or slight distortion can give a site a gradient or an asymmetry that the structure's symmetry forbids. Where it makes a site's atoms differ, the largest is given. An NQR line leaves out the hyperfine field of that order, which would split it.", "The remaining notes are on the crystal's structure and ground state.", "r²SCAN can give a metal moments that are too large, or that the real one lacks, and can choose the wrong order."], "caution": "Some of these results are doubtful; see the notes after them.", "values": {"sites": {"La": {"Vzz_1e21_V_per_m2": 1.2, "asymmetry": 0.53, "isotope": "139La", "quadrupole_coupling_size_MHz": 5.97, "highest_NQR_line_MHz": 1.24}, "Mn": {"Vzz_1e21_V_per_m2": 0.67, "asymmetry": 0.0, "Vzz_axis": "along c", "isotope": "55Mn", "quadrupole_coupling_size_MHz": 5.32, "highest_NQR_line_MHz": 1.59}, "Pd1": {"Vzz_1e21_V_per_m2": null}, "Pd2": {"Vzz_1e21_V_per_m2": null}, "P1": {"Vzz_1e21_V_per_m2": -4.81, "asymmetry": 0.0}, "P2": {"Vzz_1e21_V_per_m2": -5.72, "asymmetry": 0.0}, "P3": {"Vzz_1e21_V_per_m2": -2.12, "asymmetry": 0.54}}}, "structure": {"cell": {"a": 4.318, "c": 9.731}, "sites": [["La", "2g", 0, 0.5, 0.2608], ["Mn", "1a", 0, 0, 0], ["Pd", "1b", 0.5, 0.5, 0], ["Pd", "2g", 0, 0.5, 0.6112], ["P", "1c", 0.5, 0.5, 0.5], ["P", "1d", 0, 0, 0.5], ["P", "2g", 0, 0.5, 0.8664]], "relaxed_in": "r²SCAN", "starting_structure": "a calculated one from the Alexandria database"}, "ground_state": {"method": "r²SCAN", "program": "dft", "energy_above_hull_meV_per_atom": 52, "magnetic_order": "antiferromagnetic"}, "notes_on_the_results": {"notes": ["In 10²¹ V/m², Vzz comes out as +0.52 (asymmetry 0.00) at Pd1 and −1.37 (asymmetry 0.66) at Pd2. That isn't given as a value, since it's what is left of large parts that cancel, on which our codes have disagreed.", "By Löwdin's projections, Mn's d orbitals hold 5.59 electrons, and dxy + dx²−y² − (dxz + dyz)/2 − dz² is −0.02, with z along the axis of Vzz. These counts move charge from anions to cations, so they compare only between sites with like neighbours, and to about 0.03 electron. A positive imbalance makes Vzz more positive, but uneven p orbitals, which aren't counted, often outweigh it.", "At La, P1, P2 and P3, a coarser mesh of k-points may change the gradient by up to a quarter, or by 0.04 × 10²¹ V/m² where it is small."]}, "run_times": {"this_property": ["r²SCAN single point with electric field gradients, 2 runs (20 atoms, spin-polarised): 47 s (243 k-points) and 3.0 min (512 k-points) on 16 vCPUs.", "r²SCAN single point (20 atoms, 243 k-points, spin-polarised): 1.7 min on 16 vCPUs (Intel Xeon).", "Together these used 86 vCPU-minutes."]}}